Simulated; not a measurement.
{"material": "amorphous Al₀.₇La₀.₃O₁.₅ on Si", "family": "amorphous insulators on silicon, germanium and other cubic channels", "design": {"channel": "Si", "host": "Al", "guest": "La", "share": 0.3, "nitrogen": 0}, "what": "one periodic stack of amorphous Al₀.₇La₀.₃O₁.₅ and Si(001), with two interfaces", "formula": "Al35La15O91Si88", "method": "A stack is periodic, with two abrupt interfaces on Si(001), and has no native oxide, interlayer, hydrogen or fixed charge. The insulator has just enough extra anions to take the electrons of the faces' cut bonds. The insulator was melted and quenched between the faces by the learned potential PET-MAD, with every mass set to 25 u, under restraints that keep the channel whole, its back bonds free of anions, the anions apart and the film unpolarised. Then r²SCAN relaxed it for up to about eight steps at one k-point, with the channel's inner planes held, and lined up the two sides by the potentials at their atoms. The insulator's edges are medians over 6 cells of the glass alone, which PET-MAD quenched and r²SCAN relaxed. They are from PBE0 with 1/ε∞ of exact exchange, in one snapshot of PET-MAD's zero-point and 300 K vibrations. The channel's edges are HSE06's at r²SCAN's lattice, with the valence edge raised as spin–orbit coupling raises r²SCAN's. The code is our DFT code, but for the channel's lattice and spin–orbit shift and the glass's ε∞, which are VASP's.", "check_against_measurements": {"summary": "This method failed its check, against internal photoemission from one group on 12 channels and photoemission from seven groups on silicon. Between channels, a change in the insulator's conduction edge over the channel's valence edge was 0.68 eV off (root mean square), where 0.5 was allowed and predicting no change gives 0.70. A change of insulator was 0.69 eV off for electrons, against 0.64, and 0.87 for holes, against 0.92. Without silica, both were about twice as far off as predicting no change. Against internal photoemission, the conduction edges of insulators other than silica lay 0.5 eV too low on silicon, on average, and 0.5 eV too high on germanium. Barriers for holes were 0.7 eV too high on average, and Al₂O₃'s and HfO₂'s on silicon 0.9 to 2.3 eV too high. Nine of the alloy channels weren't compared, SiGe among them. The channel's gap, which the barrier for electrons subtracts, is unchecked, as are the density, the permittivity and the bonds.", "properties": {}}, "caveats": ["The potential feels no long-range field, and it sets where the ions near the interface end up, and so the interface's dipole. Melting eight pairs again in r²SCAN moved their mean barriers by up to 0.7 eV, and the standard errors leave that out.", "A stack has a gap if r²SCAN gives it over 0.3 eV at its one k-point. The others are averaged in, and the mean is unsound if they are the majority.", "By our own rule, a cell is partly crystallised if its cations' strongest Bragg peak is over half a perfect crystal's. Glassy ones have 0.15 to 0.4 of it, and some lie between.", "The hybrid's gaps of these glasses can miss those of real films by about 2 eV either way. Silica's is 9.9 eV against a measured 8.9 (Afanas'ev and Stesmans, 2000)."], "why_null": "On silicon, melts by this potential put the conduction edges of Al₂O₃, AlN and ZrO₂ 0.9 to 1.7 eV below those from internal photoemission, so such melts' barriers are left null where the cations are mostly Al or mostly Zr.", "against_photoemission": "This very pair wasn't compared. In the check's AlLaO₃ on Si, the insulator's conduction edge over the channel's valence edge is within 0.1 eV of one group's measured value, and the barrier for holes is 0.36 eV above what follows from that group's gap of the insulator. This design may miss by another amount.", "this_stack": {"electron_barrier_ev": null, "hole_barrier_ev": null, "r2scan_gap_at_one_k_point_ev": 1.18}, "mean_of_all_stacks": {"electron_barrier_ev": null, "hole_barrier_ev": null, "percent_with_a_gap": 100.0}, "partly_crystallised": false, "strongest_bragg_peak_of_the_cations": 0.193, "mean_atom_of_the_channel_faces": {"bonds_to_insulator_anions": 2.0, "bonds_to_insulator_cations": 0.062, "bonds_along_the_face": 0.0, "share_with_under_four_bonds": 0.0}, "largest_force_left_ev_angstrom": 0.112, "quench_ps": 13.8, "structure_from_learned_potential": {"lattice_angstrom": [[10.88, 0.0, 0.0], [0.0, 10.88, 0.0], [0.0, 0.0, 31.347]], "sites_fractional": [["Si", 0.9924, 0.9835, 0.4392], ["Si", 0.3063, 0.2688, 0.4342], ["Si", 0.0405, 0.5247, 0.4356], ["Si", 0.2372, 0.7392, 0.4342], ["Si", 0.531, 0.0051, 0.4295], ["Si", 0.7145, 0.2344, 0.433], ["Si", 0.4963, 0.4983, 0.4304], ["Si", 0.7922, 0.7649, 0.4396], ["Si", 0.1419, 0.3724, 0.3948], ["Si", 0.3876, 0.1194, 0.3885], ["Si", 0.1286, 0.8799, 0.3921], ["Si", 0.3737, 0.6281, 0.3897], ["Si", 0.6265, 0.3794, 0.3877], ["Si", 0.8791, 0.1303, 0.3958], ["Si", 0.6428, 0.8619, 0.3919], ["Si", 0.8877, 0.6228, 0.3931], ["Si", 0.005, 0.2526, 0.3504], ["Si", 0.2511, 0.002, 0.3475], ["Si", 0.0031, 0.7532, 0.3479], ["Si", 0.2515, 0.5005, 0.347], ["Si", 0.5031, 0.2519, 0.3452], ["Si", 0.756, 0.0016, 0.3489], ["Si", 0.504, 0.7512, 0.3479], ["Si", 0.7574, 0.5044, 0.3479], ["Si", 0.125, 0.125, 0.3037], ["Si", 0.375, 0.375, 0.3037], ["Si", 0.125, 0.625, 0.3037], ["Si", 0.375, 0.875, 0.3037], ["Si", 0.625, 0.125, 0.3037], ["Si", 0.875, 0.375, 0.3037], ["Si", 0.625, 0.625, 0.3037], ["Si", 0.875, 0.875, 0.3037], ["Si", 0.0, 0.0, 0.2603], ["Si", 0.25, 0.25, 0.2603], ["Si", 0.0, 0.5, 0.2603], ["Si", 0.25, 0.75, 0.2603], ["Si", 0.5, 0.0, 0.2603], ["Si", 0.75, 0.25, 0.2603], ["Si", 0.5, 0.5, 0.2603], ["Si", 0.75, 0.75, 0.2603], ["Si", 0.125, 0.375, 0.2169], ["Si", 0.375, 0.125, 0.2169], ["Si", 0.125, 0.875, 0.2169], ["Si", 0.375, 0.625, 0.2169], ["Si", 0.625, 0.375, 0.2169], ["Si", 0.875, 0.125, 0.2169], ["Si", 0.625, 0.875, 0.2169], ["Si", 0.875, 0.625, 0.2169], ["Si", 0.0, 0.25, 0.1735], ["Si", 0.25, 0.0, 0.1735], ["Si", 0.0, 0.75, 0.1735], ["Si", 0.25, 0.5, 0.1735], ["Si", 0.5, 0.25, 0.1735], ["Si", 0.75, 0.0, 0.1735], ["Si", 0.5, 0.75, 0.1735], ["Si", 0.75, 0.5, 0.1735], ["Si", 0.125, 0.125, 0.1301], ["Si", 0.375, 0.375, 0.1301], ["Si", 0.125, 0.625, 0.1301], ["Si", 0.375, 0.875, 0.1301], ["Si", 0.625, 0.125, 0.1301], ["Si", 0.875, 0.375, 0.1301], ["Si", 0.625, 0.625, 0.1301], ["Si", 0.875, 0.875, 0.1301], ["Si", 0.9959, 0.0024, 0.0854], ["Si", 0.2479, 0.2567, 0.0874], ["Si", 0.0008, 0.4993, 0.086], ["Si", 0.2535, 0.7491, 0.0855], ["Si", 0.4963, 0.0009, 0.0891], ["Si", 0.7509, 0.2512, 0.0848], ["Si", 0.4927, 0.5015, 0.0851], ["Si", 0.7545, 0.7495, 0.0881], ["Si", 0.1313, 0.3826, 0.0413], ["Si", 0.37, 0.1255, 0.047], ["Si", 0.1272, 0.877, 0.0444], ["Si", 0.3702, 0.6239, 0.0376], ["Si", 0.6185, 0.3759, 0.0425], ["Si", 0.8781, 0.1308, 0.0385], ["Si", 0.6247, 0.8768, 0.0489], ["Si", 0.8801, 0.6293, 0.0431], ["Si", 0.0356, 0.2366, 0.9976], ["Si", 0.2352, 0.0197, 0.0024], ["Si", 0.0216, 0.7408, 0.9999], ["Si", 0.2208, 0.5252, 0.9898], ["Si", 0.5043, 0.2251, 0.0017], ["Si", 0.7199, 0.0186, 0.004], ["Si", 0.5303, 0.7335, 0.0041], ["Si", 0.7352, 0.5202, 0.0035], ["O", 0.6563, 0.4429, 0.7767], ["Al", 0.5553, 0.0261, 0.5247], ["O", 0.4469, 0.3133, 0.7694], ["O", 0.4288, 0.6757, 0.5347], ["La", 0.0163, 0.2162, 0.7843], ["O", 0.1616, 0.8284, 0.7085], ["Al", 0.8631, 0.6556, 0.8753], ["Al", 0.8004, 0.9588, 0.5697], ["Al", 0.028, 0.7318, 0.5814], ["O", 0.3011, 0.2536, 0.6227], ["O", 0.1697, 0.6079, 0.5602], ["O", 0.7081, 0.9942, 0.5279], ["O", 0.5445, 0.409, 0.526], ["O", 0.0758, 0.349, 0.547], ["Al", 0.8475, 0.8727, 0.9285], ["La", 0.8197, 0.6179, 0.6747], ["Al", 0.0732, 0.0021, 0.5428], ["O", 0.3253, 0.4341, 0.847], ["O", 0.7374, 0.9477, 0.9592], ["Al", 0.4116, 0.8269, 0.5101], ["O", 0.1303, 0.9706, 0.8322], ["O", 0.2083, 0.0762, 0.6769], ["O", 0.0287, 0.0221, 0.7506], ["O", 0.7979, 0.3923, 0.6707], ["Al", 0.9246, 0.2061, 0.5995], ["O", 0.5565, 0.3704, 0.8562], ["La", 0.4988, 0.0073, 0.9197], ["Al", 0.2795, 0.032, 0.8183], ["Al", 0.6425, 0.3485, 0.6578], ["O", 0.323, 0.0654, 0.8776], ["O", 0.6768, 0.6069, 0.557], ["La", 0.6404, 0.3472, 0.9219], ["Al", 0.1093, 0.6912, 0.6832], ["O", 0.0853, 0.3447, 0.871], ["La", 0.1451, 0.5789, 0.8722], ["Al", 0.4218, 0.2978, 0.5093], ["O", 0.1347, 0.1245, 0.9842], ["O", 0.0214, 0.3071, 0.953], ["O", 0.2707, 0.7516, 0.8869], ["O", 0.2516, 0.4683, 0.9434], ["O", 0.7833, 0.4537, 0.9615], ["O", 0.5356, 0.1863, 0.5314], ["O", 0.8172, 0.1863, 0.7365], ["Al", 0.1926, 0.2584, 0.576], ["O", 0.3258, 0.3403, 0.5518], ["Al", 0.1591, 0.9886, 0.721], ["O", 0.0069, 0.617, 0.7194], ["O", 0.5609, 0.4525, 0.6891], ["O", 0.0031, 0.468, 0.4823], ["La", 0.3028, 0.9609, 0.6104], ["La", 0.9432, 0.25, 0.4991], ["Al", 0.8158, 0.1199, 0.8773], ["Al", 0.1712, 0.2374, 0.667], ["O", 0.1866, 0.1035, 0.5589], ["O", 0.923, 0.4523, 0.7811], ["La", 0.4534, 0.653, 0.668], ["O", 0.0329, 0.0332, 0.4872], ["O", 0.2904, 0.807, 0.4757], ["Al", 0.5583, 0.5721, 0.5229], ["O", 0.1191, 0.6374, 0.9805], ["La", 0.984, 0.8514, 0.7973], ["O", 0.3971, 0.5381, 0.7423], ["Al", 0.4744, 0.51, 0.8557], ["O", 0.5753, 0.3347, 0.6054], ["O", 0.8486, 0.1509, 0.8233], ["O", 0.2878, 0.3112, 0.7], ["O", 0.7038, 0.9839, 0.6156], ["O", 0.4904, 0.7768, 0.7335], ["O", 0.7536, 0.6498, 0.7422], ["La", 0.6277, 0.7886, 0.7869], ["O", 0.7647, 0.7377, 0.9114], ["O", 0.0418, 0.2773, 0.7047], ["O", 0.7523, 0.2939, 0.4786], ["O", 0.8614, 0.1655, 0.6489], ["O", 0.7839, 0.6415, 0.8266], ["Al", 0.6224, 0.8906, 0.6563], ["O", 0.3255, 0.7527, 0.6162], ["O", 0.2467, 0.2018, 0.8129], ["O", 0.4098, 0.3811, 0.4521], ["O", 0.7911, 0.9177, 0.779], ["Al", 0.4042, 0.7775, 0.8575], ["O", 0.6177, 0.1227, 0.4437], ["O", 0.4418, 0.9341, 0.5517], ["La", 0.1389, 0.9169, 0.9027], ["O", 0.8892, 0.8784, 0.4457], ["La", 0.6466, 0.2359, 0.8084], ["O", 0.594, 0.0736, 0.7637], ["Al", 0.3062, 0.3451, 0.7982], ["O", 0.6511, 0.7355, 0.6538], ["Al", 0.2697, 0.4584, 0.7191], ["Al", 0.3211, 0.6353, 0.5777], ["Al", 0.6009, 0.7126, 0.9167], ["Al", 0.9575, 0.3669, 0.9059], ["O", 0.7732, 0.7126, 0.4864], ["Al", 0.6459, 0.3017, 0.5529], ["Al", 0.053, 0.5368, 0.766], ["O", 0.5557, 0.5833, 0.4667], ["O", 0.3948, 0.5201, 0.6085], ["La", 0.3091, 0.7515, 0.7637], ["O", 0.5471, 0.8228, 0.8782], ["O", 0.832, 0.2708, 0.8984], ["O", 0.232, 0.5877, 0.6884], ["O", 0.4504, 0.2496, 0.9534], ["O", 0.6342, 0.6285, 0.9895], ["O", 0.2981, 0.9667, 0.9597], ["O", 0.5469, 0.5664, 0.903], ["Al", 0.5253, 0.4412, 0.7443], ["O", 0.9361, 0.5235, 0.8934], ["O", 0.3037, 0.2092, 0.4811], ["Al", 0.8053, 0.6826, 0.5399], ["O", 0.1374, 0.6334, 0.4497], ["O", 0.0178, 0.7038, 0.6374], ["O", 0.9913, 0.7566, 0.8704], ["O", 0.9444, 0.6053, 0.5536], ["O", 0.0714, 0.2491, 0.619], ["O", 0.2846, 0.0074, 0.7576], ["O", 0.4984, 0.944, 0.4768], ["Al", 0.746, 0.0393, 0.7456], ["Al", 0.7855, 0.5392, 0.7821], ["O", 0.6127, 0.1209, 0.9885], ["O", 0.1142, 0.8639, 0.5663], ["La", 0.4305, 0.1216, 0.7133], ["O", 0.4741, 0.9526, 0.66], ["O", 0.1833, 0.4281, 0.7678], ["O", 0.9342, 0.0653, 0.568], ["O", 0.8661, 0.8112, 0.5696], ["O", 0.3766, 0.889, 0.8188], ["O", 0.5136, 0.7938, 0.9569], ["O", 0.447, 0.6475, 0.8261], ["La", 0.2587, 0.2723, 0.9006], ["Al", 0.7243, 0.0916, 0.6571], ["Al", 0.4084, 0.3627, 0.6005], ["O", 0.1152, 0.6533, 0.799], ["Al", 0.8862, 0.268, 0.6932], ["O", 0.7184, 0.971, 0.6949], ["O", 0.9007, 0.9926, 0.8958], ["O", 0.9742, 0.8228, 0.9593], ["Al", 0.0629, 0.5079, 0.5355], ["O", 0.6502, 0.1222, 0.8822], ["O", 0.6153, 0.1971, 0.6741], ["O", 0.8073, 0.2757, 0.5654]]}, "structure_after_r2scan": {"lattice_angstrom": [[10.88, 0.0, 0.0], [0.0, 10.88, 0.0], [0.0, 0.0, 31.347]], "sites_fractional": [["Si", 0.9827, 0.9819, 0.4378], ["Si", 0.2974, 0.2663, 0.4328], ["Si", 0.0347, 0.5214, 0.434], ["Si", 0.2283, 0.7377, 0.4325], ["Si", 0.5238, 0.0044, 0.4293], ["Si", 0.7079, 0.2322, 0.4321], ["Si", 0.486, 0.4956, 0.4297], ["Si", 0.7852, 0.7622, 0.4379], ["Si", 0.1372, 0.371, 0.3935], ["Si", 0.382, 0.118, 0.3881], ["Si", 0.1222, 0.8805, 0.3914], ["Si", 0.3686, 0.6284, 0.3889], ["Si", 0.6209, 0.3788, 0.3878], ["Si", 0.8736, 0.129, 0.3949], ["Si", 0.6369, 0.8614, 0.3921], ["Si", 0.8824, 0.6206, 0.3924], ["Si", 0.0019, 0.2507, 0.3497], ["Si", 0.2481, 0.9997, 0.3468], ["Si", 1.0, 0.751, 0.3474], ["Si", 0.2495, 0.4991, 0.3462], ["Si", 0.5003, 0.2497, 0.3451], ["Si", 0.7522, 0.999, 0.3486], ["Si", 0.5017, 0.7499, 0.3475], ["Si", 0.7538, 0.5018, 0.3474], ["Si", 0.125, 0.125, 0.3037], ["Si", 0.375, 0.375, 0.3037], ["Si", 0.125, 0.625, 0.3037], ["Si", 0.375, 0.875, 0.3037], ["Si", 0.625, 0.125, 0.3037], ["Si", 0.875, 0.375, 0.3037], ["Si", 0.625, 0.625, 0.3037], ["Si", 0.875, 0.875, 0.3037], ["Si", 0.0, 0.0, 0.2603], ["Si", 0.25, 0.25, 0.2603], ["Si", 0.0, 0.5, 0.2603], ["Si", 0.25, 0.75, 0.2603], ["Si", 0.5, 0.0, 0.2603], ["Si", 0.75, 0.25, 0.2603], ["Si", 0.5, 0.5, 0.2603], ["Si", 0.75, 0.75, 0.2603], ["Si", 0.125, 0.375, 0.2169], ["Si", 0.375, 0.125, 0.2169], ["Si", 0.125, 0.875, 0.2169], ["Si", 0.375, 0.625, 0.2169], ["Si", 0.625, 0.375, 0.2169], ["Si", 0.875, 0.125, 0.2169], ["Si", 0.625, 0.875, 0.2169], ["Si", 0.875, 0.625, 0.2169], ["Si", 0.0, 0.25, 0.1735], ["Si", 0.25, 0.0, 0.1735], ["Si", 0.0, 0.75, 0.1735], ["Si", 0.25, 0.5, 0.1735], ["Si", 0.5, 0.25, 0.1735], ["Si", 0.75, 0.0, 0.1735], ["Si", 0.5, 0.75, 0.1735], ["Si", 0.75, 0.5, 0.1735], ["Si", 0.125, 0.125, 0.1301], ["Si", 0.375, 0.375, 0.1301], ["Si", 0.125, 0.625, 0.1301], ["Si", 0.375, 0.875, 0.1301], ["Si", 0.625, 0.125, 0.1301], ["Si", 0.875, 0.375, 0.1301], ["Si", 0.625, 0.625, 0.1301], ["Si", 0.875, 0.875, 0.1301], ["Si", 0.9954, 0.002, 0.0856], ["Si", 0.2471, 0.257, 0.0875], ["Si", 0.9996, 0.5, 0.0862], ["Si", 0.2522, 0.7494, 0.0854], ["Si", 0.4962, 0.0004, 0.0891], ["Si", 0.7497, 0.2509, 0.0848], ["Si", 0.4922, 0.5012, 0.0849], ["Si", 0.7536, 0.7495, 0.088], ["Si", 0.1282, 0.3815, 0.0416], ["Si", 0.3671, 0.1232, 0.0473], ["Si", 0.1245, 0.8763, 0.044], ["Si", 0.3674, 0.6231, 0.0374], ["Si", 0.6167, 0.3739, 0.0422], ["Si", 0.8752, 0.1281, 0.0387], ["Si", 0.623, 0.8753, 0.0486], ["Si", 0.8768, 0.6277, 0.0428], ["Si", 0.0308, 0.2357, 0.9986], ["Si", 0.2315, 0.0202, 0.002], ["Si", 0.0178, 0.7392, 0.9999], ["Si", 0.2164, 0.5233, 0.9903], ["Si", 0.5018, 0.222, 0.0022], ["Si", 0.7171, 0.0162, 0.0035], ["Si", 0.5276, 0.7323, 0.004], ["Si", 0.7319, 0.5188, 0.0026], ["O", 0.6358, 0.444, 0.7771], ["Al", 0.5378, 0.0227, 0.525], ["O", 0.4294, 0.3101, 0.7697], ["O", 0.4102, 0.6739, 0.5341], ["La", 0.0025, 0.2107, 0.7819], ["O", 0.1479, 0.8189, 0.7061], ["Al", 0.8479, 0.6501, 0.8752], ["Al", 0.782, 0.9533, 0.5693], ["Al", 0.0097, 0.7263, 0.58], ["O", 0.2768, 0.2562, 0.6232], ["O", 0.1507, 0.6067, 0.559], ["O", 0.6892, 0.9865, 0.5276], ["O", 0.5268, 0.4055, 0.5262], ["O", 0.0568, 0.3477, 0.5477], ["Al", 0.8408, 0.867, 0.9274], ["La", 0.8019, 0.6142, 0.6741], ["Al", 0.0548, 0.9984, 0.5422], ["O", 0.3104, 0.4309, 0.8463], ["O", 0.7348, 0.9466, 0.9585], ["Al", 0.3967, 0.825, 0.5093], ["O", 0.1178, 0.9646, 0.8323], ["O", 0.1873, 0.0695, 0.6759], ["O", 0.0111, 0.012, 0.7497], ["O", 0.7759, 0.3878, 0.6705], ["Al", 0.9028, 0.2002, 0.5995], ["O", 0.5398, 0.3649, 0.8568], ["La", 0.4903, 0.0058, 0.9191], ["Al", 0.2649, 0.0279, 0.8181], ["Al", 0.6202, 0.3445, 0.6582], ["O", 0.3123, 0.0632, 0.8762], ["O", 0.6588, 0.6065, 0.5557], ["La", 0.6315, 0.3472, 0.9216], ["Al", 0.0925, 0.6816, 0.6812], ["O", 0.0766, 0.3424, 0.8736], ["La", 0.1303, 0.5741, 0.8721], ["Al", 0.4057, 0.2934, 0.5097], ["O", 0.1323, 0.1267, 0.9837], ["O", 0.0092, 0.3061, 0.9545], ["O", 0.2571, 0.7484, 0.8861], ["O", 0.245, 0.4654, 0.9437], ["O", 0.7772, 0.4547, 0.9595], ["O", 0.5198, 0.1827, 0.5316], ["O", 0.7979, 0.1819, 0.7361], ["Al", 0.1717, 0.2553, 0.5763], ["O", 0.3068, 0.3338, 0.5514], ["Al", 0.1407, 0.9783, 0.7196], ["O", 0.9903, 0.6093, 0.718], ["O", 0.5377, 0.4476, 0.6893], ["O", 0.9974, 0.4637, 0.4805], ["La", 0.2815, 0.9562, 0.6101], ["La", 0.9298, 0.2459, 0.4997], ["Al", 0.805, 0.1155, 0.8765], ["Al", 0.1503, 0.2316, 0.6668], ["O", 0.1668, 0.1006, 0.5589], ["O", 0.9035, 0.4493, 0.781], ["La", 0.4308, 0.6468, 0.6679], ["O", 0.0203, 0.0314, 0.4862], ["O", 0.2772, 0.8057, 0.4745], ["Al", 0.539, 0.5688, 0.5229], ["O", 0.1145, 0.6354, 0.9804], ["La", 0.9617, 0.8517, 0.8004], ["O", 0.3743, 0.5337, 0.742], ["Al", 0.46, 0.506, 0.8553], ["O", 0.5526, 0.3324, 0.6059], ["O", 0.8377, 0.1478, 0.8226], ["O", 0.2667, 0.3003, 0.7016], ["O", 0.6847, 0.9776, 0.6151], ["O", 0.4689, 0.7715, 0.7327], ["O", 0.7367, 0.6474, 0.7418], ["La", 0.6076, 0.7856, 0.7859], ["O", 0.7524, 0.7346, 0.9113], ["O", 0.0206, 0.2726, 0.7038], ["O", 0.7446, 0.2942, 0.4773], ["O", 0.8389, 0.1597, 0.6487], ["O", 0.7677, 0.6403, 0.8266], ["Al", 0.601, 0.8852, 0.6556], ["O", 0.303, 0.7488, 0.6159], ["O", 0.2292, 0.1953, 0.8104], ["O", 0.3982, 0.3791, 0.4505], ["O", 0.7708, 0.915, 0.7784], ["Al", 0.3908, 0.7738, 0.8569], ["O", 0.611, 0.1211, 0.4437], ["O", 0.4226, 0.9316, 0.5509], ["La", 0.1295, 0.9144, 0.903], ["O", 0.8822, 0.8751, 0.4455], ["La", 0.6335, 0.2337, 0.808], ["O", 0.5754, 0.072, 0.764], ["Al", 0.2884, 0.3404, 0.7983], ["O", 0.629, 0.73, 0.6536], ["Al", 0.249, 0.45, 0.7185], ["Al", 0.3015, 0.6338, 0.5766], ["Al", 0.5891, 0.7108, 0.9159], ["Al", 0.9451, 0.3632, 0.9072], ["O", 0.761, 0.7092, 0.4844], ["Al", 0.626, 0.2991, 0.5543], ["Al", 0.0334, 0.5333, 0.7657], ["O", 0.5399, 0.5803, 0.4669], ["O", 0.3754, 0.5181, 0.6067], ["La", 0.2879, 0.7488, 0.7643], ["O", 0.5335, 0.82, 0.8774], ["O", 0.8216, 0.2647, 0.8987], ["O", 0.2116, 0.5737, 0.6854], ["O", 0.4466, 0.2463, 0.9538], ["O", 0.6304, 0.6271, 0.989], ["O", 0.2914, 0.9679, 0.9585], ["O", 0.5348, 0.5648, 0.9018], ["Al", 0.5045, 0.4391, 0.7447], ["O", 0.9217, 0.5174, 0.8918], ["O", 0.2923, 0.2058, 0.4798], ["Al", 0.7877, 0.6798, 0.5382], ["O", 0.1303, 0.6311, 0.4477], ["O", 0.9986, 0.6965, 0.636], ["O", 0.9759, 0.7519, 0.8719], ["O", 0.926, 0.6013, 0.5513], ["O", 0.0494, 0.2418, 0.6189], ["O", 0.2652, 0.9973, 0.7567], ["O", 0.4847, 0.9431, 0.476], ["Al", 0.7261, 0.0357, 0.7449], ["Al", 0.7673, 0.5378, 0.782], ["O", 0.6095, 0.1182, 0.9884], ["O", 0.0949, 0.86, 0.5655], ["La", 0.4102, 0.116, 0.714], ["O", 0.4545, 0.9522, 0.6587], ["O", 0.1631, 0.4232, 0.7679], ["O", 0.9146, 0.0611, 0.567], ["O", 0.8489, 0.8067, 0.5686], ["O", 0.3639, 0.8846, 0.8177], ["O", 0.5069, 0.7928, 0.9569], ["O", 0.432, 0.6436, 0.8254], ["La", 0.2495, 0.2711, 0.9028], ["Al", 0.7008, 0.0868, 0.6563], ["Al", 0.3863, 0.3607, 0.6003], ["O", 0.094, 0.6507, 0.7986], ["Al", 0.8647, 0.2634, 0.6925], ["O", 0.6957, 0.9671, 0.6945], ["O", 0.891, 0.9863, 0.8935], ["O", 0.968, 0.82, 0.9591], ["Al", 0.0459, 0.5051, 0.5344], ["O", 0.6396, 0.1169, 0.8803], ["O", 0.5936, 0.1929, 0.6739], ["O", 0.7853, 0.2711, 0.5665]]}, "definitions": "The barrier for holes is the channel's valence edge less the insulator's, and that for electrons is the insulator's conduction edge less the channel's. By our own rule, the glass's valence edge passes over one filled level for every 20 anions, which in oxides usually puts it 0.2 to 0.7 eV under the highest, and with nitrogen can put it further. Its conduction edge passes over up to as many empty levels that are spread over fewer than ten atoms.", "run_times": ["r²SCAN and HSE06 on the channel's crystal in our DFT code (8 atoms): 26 s on 16 vCPUs (Intel Xeon).", "melt, quench and vibrations of the glass with PET-MAD, 6 runs (110 atoms): 1,191 to 2,491 s each on 4 vCPUs (AMD EPYC, Intel Xeon).", "r²SCAN relaxation of the glass in our DFT code, 6 runs (110 atoms): 117 to 290 s each on 16 vCPUs (AMD EPYC).", "levels of the glass in our DFT code, once with HSE06 and twice with dielectric-dependent PBE0, 6 runs (110 atoms): 220 to 383 s each on 16 vCPUs (AMD EPYC, Intel Xeon).", "melt and quench of the insulator on the channel with PET-MAD, 10 runs (229 atoms): 873 to 1,514 s each on 16 vCPUs (AMD EPYC, Intel Xeon).", "r²SCAN relaxation of the stack in our DFT code, 10 runs (229 atoms): 102 to 176 s each on 16 vCPUs (AMD EPYC, Intel Xeon)."]}